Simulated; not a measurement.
{"formula": "BaAuScSe2S", "space_group": "Cmcm", "property": "band gap", "method": {"name": "HSE06, without phonons or spin–orbit coupling, but for the values that name the coupling", "program": "dft", "known_error": "In our tests on 150 semiconductors to which it gave 1 to 4 eV, HSE06 missed the measured gap by 0.3 eV on average, and was up to about 1 eV too narrow in ionic ones."}, "notes": ["The change that spin–orbit coupling makes to the gap is from HSE06 made self-consistent with it.", "Coordinates of k are in the reciprocal axes of the conventional cell."], "values": {"band_gap_eV": 1.67, "gap_type": "indirect", "valence_top_at": "Γ", "conduction_bottom_at": "zone-boundary point k = (0, 1, 0)", "least_direct_gap_eV": 1.91, "least_direct_gap_at": "zone-boundary point k = (0, 1, 0)", "band_gap_with_spin_orbit_eV": 1.63, "least_direct_gap_with_spin_orbit_eV": 1.88}, "structure": {"cell": {"a": 4.093, "b": 13.878, "c": 10.278}, "sites": [["Ba", "4c", 0, 0.2558, 0.25], ["Au", "4c", 0, 0.5351, 0.25], ["Sc", "4a", 0, 0, 0], ["Se", "8f", 0, 0.3662, 0.5404], ["S", "4c", 0, 0.9291, 0.25]], "relaxed_in": "r²SCAN", "starting_structure": "a calculated one from the Open Quantum Materials Database"}, "ground_state": {"method": "r²SCAN", "program": "dft", "energy_above_hull_meV_per_atom": 93, "band_gap_eV": 1.13, "band_gap_with_spin_orbit_eV": 1.1, "magnetic_order": "none"}, "run_times": {"this_property": ["HSE06 single point with band energies (12 atoms, 81 k-points, bands at 5 k-points): 42 s on 16 vCPUs (AMD EPYC).", "HSE06 single point (12 atoms, 12 k-points): 12 s on 16 vCPUs (AMD EPYC).", "HSE06+SOC single point (12 atoms, 12 k-points): 52 s on 16 vCPUs (AMD EPYC).", "Together these used 28 vCPU-minutes."]}}